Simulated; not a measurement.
{"material": "amorphous SiO₂/largely crystalline HfO₂ with an oxide layer of 50% Pr and 50% Zr", "family": "dipole layers between amorphous silica and largely crystalline hafnia", "design": {"dopant": "Zr", "codopant": "Pr", "share": 50}, "added_cations_1e14_per_cm2": {"Pr": 3.63, "Zr": 3.63}, "method": "Learned potentials made this structure. NEP89 quenched the two films, and PET-MAD relaxed them, and then, with every mass set to 25 u, melted the middle of the stack at 5000 K, held it at 3200 K for 4.5 ps, cooled it to 1400 K in 9 ps and then to 100 K, and relaxed it. r²SCAN in our DFT code at 500 eV (PAW, Γ point, dipole correction) then relaxed it for up to 12 steps, towards 0.12 eV/Å. Atoms tagged 0 stayed where the potentials put them, and those tagged 2 moved as one body. The undoped stacks' and crystalline oxides' values were calculated beforehand in our DFT code, with the same PAW files. A threshold shift is the vacuum step of a blank, which is the same stack with a layer of HfO₂, less this stack's. The learned potential is poor for open 4f shells, so it melted La in place of Pr, and only the DFT relaxation tells the two apart. There Pr is trivalent, with its 4f electrons held in the core, so their levels are left out of the gap.", "check_against_measurements": "This method missed its check: for six elements, differences between mean shifts were 0.32 V off, where 0.25 was allowed and predicting no change gives 0.44. That supports a large change's direction, and not its size. The other quantities are unchecked. No measured shift was compared for Pr. No measured shift was compared for Zr.", "limits": "There is no silicon channel, gate metal or fixed charge, and the layer was put at the interface by hand. The potentials have no explicit long-range electrostatics. PET-MAD's energies favour large dipoles more than r²SCAN's do, so it probably exaggerates differences between layers. The slab's free faces can set its gap. The melt's height is fixed by an assumed volume for each oxide, which the added thickness mostly repeats.", "note": "This is one small glass. Its step scatters from glass to glass by 0.6 to 1.2 V, depending on the layer, so only the mean of many is a prediction. A state's shares are as our DFT code divides it among the atoms, and another division would give other shares.", "caution": "Some of these results are doubtful; see the notes after them.", "zero_of_the_shifts": "The blank only adds HfO₂ to HfO₂, which should shift nothing, yet its vacuum step lies 0.26 ± 0.05 V from that of the stack with no layer, for an unknown cause. So the zero of these shifts is unsure by about that much, and those from the blank were mostly more negative than the measured ones.", "threshold_shift_of_all_cells_V": {"mean": -0.477, "standard_error": 0.066, "cells": 127, "mean_from_the_stack_with_no_layer": -0.214}, "r2SCAN": {"vacuum_step_hafnia_less_silica_eV": -1.204, "slab_gap_eV": 4.383, "highest_filled_state_shares": {"O": 0.95, "Si": 0.0, "Hf": 0.04, "Pr": 0.0, "Zr": 0.0}, "lowest_empty_state_shares": {"O": 0.36, "Si": 0.0, "Hf": 0.18, "Pr": 0.09, "Zr": 0.37}, "threshold_shift_V": 0.206, "largest_force_left_eV_per_angstrom": 0.098, "dopants": {"Pr": {"effective_coordination_number": 5.16, "oxygen_bond_angstrom": 2.411, "share_of_its_oxygens_on_Si": 0.53, "share_of_its_oxygens_on_Hf": 0.35}, "Zr": {"effective_coordination_number": 5.85, "oxygen_bond_angstrom": 2.106, "share_of_its_oxygens_on_Si": 0.11, "share_of_its_oxygens_on_Hf": 0.72}}, "Si_O_Si_bridges": 43, "oxygens_on_one_Si": 10, "O_O_bonds": 0}, "structure_from_the_learned_potentials": {"cell_angstrom": [10.5, 10.5, 30.0], "elements": "O O Si Si Si Si O Si O O O Si O O O O O O O O Si Si Si Si O O O O O O O Si O O O O O O Si O Si O O O Si Si Si Si O O Si Si Si O O O Si O O O O O O Si Si Si O O O O O O Hf O O O Hf O Hf O O Hf Hf O Hf O O O O Hf O Hf Hf O O O O O O O O O O O O O O O O Hf O O Hf Hf O Hf O O O O Hf Hf Hf O Hf Hf Hf Hf O O O O O O Hf O O O O Hf Hf O O Hf O O Pr O Pr Zr Pr Zr O O Zr O O O O O Zr O O O Pr O", "tags": "0100001111100111010100100100001000100110110110111110111110110001001100001121112222212221222111221122212121111112122221121212122112112221121121211111111111111111111111", "positions_angstrom": [[1.488, 1.186, 7.276], [4.146, 1.425, 10.422], [5.208, 3.607, 6.62], [2.001, 6.512, 8.84], [0.108, 1.765, 7.97], [2.524, 10.424, 7.05], [0.164, 1.801, 9.591], [7.477, 9.573, 12.801], [3.123, 5.578, 12.558], [3.449, 0.665, 13.096], [3.382, 3.116, 12.125], [10.142, 4.735, 8.27], [2.964, 9.984, 8.568], [10.262, 9.799, 10.072], [4.716, 9.39, 10.314], [5.845, 9.499, 12.769], [0.076, 7.246, 5.476], [7.977, 7.991, 12.973], [6.92, 10.474, 6.488], [8.028, 5.533, 11.736], [5.449, 0.636, 6.822], [6.545, 5.991, 6.761], [6.104, 4.643, 14.835], [3.738, 6.014, 6.484], [5.057, 3.62, 8.236], [6.805, 3.866, 10.113], [7.717, 6.801, 6.005], [5.443, 2.107, 6.143], [2.614, 6.814, 5.652], [1.752, 9.341, 6.118], [2.281, 7.012, 10.346], [5.653, 4.68, 9.299], [9.348, 0.839, 7.461], [1.266, 7.563, 7.844], [6.114, 7.369, 11.288], [9.539, 5.99, 7.449], [3.376, 6.123, 8.07], [3.695, 8.109, 12.286], [8.233, 4.164, 10.82], [9.103, 8.836, 6.591], [5.104, 8.602, 11.64], [1.932, 0.694, 11.128], [10.342, 3.314, 7.49], [0.425, 8.589, 19.102], [4.286, 4.48, 12.106], [9.23, 7.217, 6.405], [3.263, 1.522, 11.775], [7.702, 7.075, 11.619], [4.636, 4.97, 10.576], [9.231, 4.482, 9.578], [0.335, 0.685, 10.75], [4.172, 0.146, 9.447], [2.544, 6.998, 11.939], [5.448, 4.467, 13.269], [8.691, 3.031, 11.827], [1.315, 7.364, 12.887], [9.034, 5.206, 15.563], [7.96, 9.428, 8.685], [10.284, 0.703, 12.249], [7.922, 10.054, 11.305], [6.523, 4.466, 6.194], [3.907, 4.44, 6.057], [3.986, 0.092, 6.302], [8.714, 9.271, 10.103], [1.427, 7.761, 6.228], [8.323, 10.082, 7.259], [1.673, 9.69, 17.128], [5.046, 5.546, 15.668], [5.176, 6.732, 6.294], [1.083, 5.178, 8.88], [6.45, 5.825, 8.412], [5.37, 0.556, 8.441], [7.507, 1.823, 20.452], [7.608, 0.589, 18.824], [7.477, 4.291, 22.702], [9.077, 8.193, 20.672], [5.834, 9.716, 18.712], [4.007, 0.142, 18.9], [7.478, 8.072, 24.081], [0.483, 6.825, 22.499], [3.978, 4.296, 22.711], [5.728, 5.407, 22.985], [3.976, 8.075, 24.086], [9.357, 5.645, 20.812], [5.728, 0.163, 22.993], [0.478, 4.296, 22.711], [9.228, 1.526, 24.473], [5.759, 2.97, 20.776], [2.227, 1.531, 24.481], [3.978, 2.827, 24.105], [5.728, 1.528, 24.471], [0.459, 7.008, 20.442], [7.305, 7.16, 20.346], [2.129, 5.724, 20.793], [2.228, 9.223, 24.518], [2.228, 3.975, 24.524], [5.345, 8.221, 17.166], [9.186, 2.996, 20.447], [9.224, 3.971, 24.523], [0.481, 9.55, 22.701], [3.97, 1.578, 22.518], [0.049, 6.222, 18.532], [2.226, 6.78, 24.464], [2.206, 7.424, 15.796], [7.476, 1.573, 22.516], [0.584, 0.718, 14.771], [9.909, 6.627, 15.738], [5.63, 5.717, 20.895], [4.398, 2.93, 18.599], [5.754, 4.377, 19.326], [7.3, 3.117, 18.652], [3.966, 6.826, 22.5], [9.185, 9.674, 19.281], [0.48, 8.073, 24.086], [5.73, 9.219, 24.513], [2.228, 0.169, 22.998], [7.478, 9.546, 22.694], [7.576, 8.52, 18.665], [2.877, 7.737, 18.476], [3.976, 9.55, 22.701], [0.549, 2.056, 20.398], [0.478, 2.826, 24.105], [4.092, 1.694, 20.346], [9.229, 6.776, 24.453], [2.465, 3.655, 18.178], [9.228, 5.407, 22.985], [2.227, 5.413, 22.99], [3.744, 6.925, 20.34], [5.83, 0.388, 20.731], [5.731, 3.973, 24.524], [7.954, 10.354, 14.101], [2.236, 0.512, 20.852], [5.726, 6.779, 24.451], [0.48, 1.578, 22.518], [7.478, 2.824, 24.101], [0.375, 0.64, 18.945], [9.163, 0.446, 20.895], [9.226, 9.216, 24.511], [7.548, 5.492, 14.862], [7.257, 1.94, 16.965], [9.229, 0.163, 22.994], [5.475, 8.166, 20.08], [7.476, 6.819, 22.497], [9.253, 4.579, 18.975], [8.664, 7.696, 10.463], [2.426, 2.902, 20.226], [1.525, 5.496, 14.661], [6.506, 3.177, 15.48], [7.508, 8.734, 16.019], [2.199, 9.685, 19.244], [9.185, 2.031, 13.792], [3.907, 6.776, 16.947], [6.378, 0.138, 16.774], [2.434, 5.054, 16.753], [0.612, 7.788, 17.148], [0.5, 3.521, 18.842], [8.853, 4.493, 16.978], [9.979, 4.291, 14.592], [4.224, 5.598, 18.691], [9.061, 1.596, 16.401], [0.545, 0.833, 16.749], [2.282, 8.31, 20.79], [1.96, 2.182, 17.012], [9.58, 9.24, 17.016], [1.652, 9.852, 13.428], [7.375, 5.682, 19.011]]}, "structure_after_r2SCAN": {"cell_angstrom": [10.5, 10.5, 30.0], "elements": "O O Si Si Si Si O Si O O O Si O O O O O O O O Si Si Si Si O O O O O O O Si O O O O O O Si O Si O O O Si Si Si Si O O Si Si Si O O O Si O O O O O O Si Si Si O O O O O O Hf O O O Hf O Hf O O Hf Hf O Hf O O O O Hf O Hf Hf O O O O O O O O O O O O O O O O Hf O O Hf Hf O Hf O O O O Hf Hf Hf O Hf Hf Hf Hf O O O O O O Hf O O O O Hf Hf O O Hf O O Pr O Pr Zr Pr Zr O O Zr O O O O O Zr O O O Pr O", "tags": "0100001111100111010100100100001000100110110110111110111110110001001100001121112222212221222111221122212121111112122221121212122112112221121121211111111111111111111111", "positions_angstrom": [[1.488, 1.186, 7.276], [4.128, 1.379, 10.475], [5.208, 3.607, 6.62], [2.001, 6.512, 8.84], [0.108, 1.765, 7.97], [2.524, 10.424, 7.05], [0.154, 1.772, 9.594], [7.466, 9.576, 12.699], [2.681, 5.586, 12.339], [3.381, 0.709, 13.149], [3.193, 3.125, 12.024], [10.142, 4.735, 8.27], [2.964, 9.984, 8.568], [10.269, 9.772, 10.014], [4.7, 9.361, 10.305], [5.834, 9.398, 12.764], [0.076, 7.246, 5.476], [8.026, 8.028, 12.893], [6.92, 10.474, 6.488], [8.095, 5.535, 11.745], [5.449, 0.636, 6.822], [6.545, 5.991, 6.761], [5.59, 5.038, 14.666], [3.738, 6.014, 6.484], [5.057, 3.62, 8.236], [6.75, 3.912, 10.185], [7.717, 6.801, 6.005], [5.443, 2.107, 6.143], [2.614, 6.814, 5.652], [1.752, 9.341, 6.118], [2.26, 7.184, 10.257], [5.653, 4.68, 9.299], [9.348, 0.839, 7.461], [1.266, 7.563, 7.844], [6.159, 7.332, 11.21], [9.539, 5.99, 7.449], [3.376, 6.123, 8.07], [3.762, 7.961, 12.288], [8.226, 4.204, 10.771], [9.103, 8.836, 6.591], [5.109, 8.524, 11.592], [1.879, 0.674, 11.16], [10.342, 3.314, 7.49], [-0.192, 9.051, 18.779], [3.95, 4.562, 11.952], [9.23, 7.217, 6.405], [3.178, 1.505, 11.787], [7.738, 7.071, 11.575], [4.491, 4.988, 10.466], [9.165, 4.539, 9.514], [0.298, 0.638, 10.76], [4.172, 0.146, 9.447], [2.432, 7.149, 11.845], [5.068, 4.746, 13.119], [8.746, 2.999, 11.62], [1.199, 7.697, 12.692], [8.524, 5.521, 15.27], [7.96, 9.428, 8.685], [10.173, 0.598, 12.231], [7.867, 10.043, 11.205], [6.523, 4.466, 6.194], [3.907, 4.44, 6.057], [3.986, 0.092, 6.302], [8.738, 9.243, 10.067], [1.427, 7.761, 6.228], [8.323, 10.082, 7.259], [1.039, 10.194, 16.764], [4.502, 5.99, 15.415], [5.176, 6.732, 6.294], [1.083, 5.178, 8.88], [6.45, 5.825, 8.412], [5.37, 0.556, 8.441], [6.86, 2.279, 20.113], [6.983, 1.04, 18.482], [6.812, 4.775, 22.347], [8.42, 8.663, 20.302], [5.172, 10.19, 18.335], [3.356, 0.621, 18.535], [6.813, 8.556, 23.726], [-0.183, 7.309, 22.144], [3.312, 4.781, 22.356], [5.063, 5.892, 22.63], [3.31, 8.559, 23.731], [8.674, 6.136, 20.475], [5.063, 0.648, 22.638], [-0.188, 4.78, 22.356], [8.562, 2.01, 24.118], [5.12, 3.451, 20.454], [1.561, 2.015, 24.126], [3.312, 3.311, 23.75], [5.062, 2.012, 24.116], [-0.2, 7.481, 20.099], [6.648, 7.619, 19.983], [1.47, 6.188, 20.406], [1.562, 9.707, 24.162], [1.562, 4.46, 24.169], [4.66, 8.701, 16.836], [8.537, 3.466, 20.134], [8.559, 4.455, 24.168], [-0.185, 10.034, 22.346], [3.305, 2.062, 22.163], [-0.59, 6.662, 18.224], [1.561, 7.265, 24.109], [1.653, 7.99, 15.379], [6.811, 2.057, 22.161], [0.432, 1.366, 14.594], [9.444, 6.912, 15.416], [4.98, 6.197, 20.53], [3.729, 3.433, 18.332], [5.124, 4.826, 18.989], [6.665, 3.553, 18.338], [3.3, 7.31, 22.145], [8.55, 10.103, 18.9], [-0.186, 8.557, 23.73], [5.064, 9.703, 24.158], [1.562, 0.653, 22.643], [6.812, 10.03, 22.339], [6.893, 8.978, 18.33], [2.189, 8.175, 18.104], [3.31, 10.034, 22.346], [-0.1, 2.515, 20.069], [-0.188, 3.31, 23.75], [3.434, 2.179, 20.001], [8.563, 7.26, 24.098], [1.854, 4.324, 18.011], [8.562, 5.891, 22.63], [1.562, 5.897, 22.634], [3.1, 7.402, 19.989], [5.173, 0.872, 20.368], [5.065, 4.457, 24.168], [7.827, 10.458, 13.969], [1.581, 0.988, 20.496], [5.06, 7.263, 24.096], [-0.186, 2.062, 22.163], [6.812, 3.308, 23.746], [-0.247, 1.09, 18.61], [8.526, 0.908, 20.53], [8.561, 9.7, 24.156], [7.024, 5.898, 14.651], [6.769, 2.316, 16.679], [8.564, 0.647, 22.639], [4.801, 8.635, 19.709], [6.81, 7.304, 22.142], [8.609, 5.02, 18.675], [8.706, 7.666, 10.415], [1.771, 3.402, 19.973], [0.914, 5.879, 14.318], [5.933, 3.6, 15.359], [6.852, 9.02, 15.764], [1.565, 10.148, 18.899], [8.974, 2.085, 13.61], [3.26, 7.238, 16.58], [5.844, 0.542, 16.41], [1.718, 5.662, 16.47], [0.021, 8.181, 16.839], [-0.137, 3.963, 18.525], [8.294, 4.839, 16.693], [9.448, 4.567, 14.323], [3.545, 6.032, 18.349], [8.601, 1.994, 16.111], [0.137, 1.515, 16.53], [1.664, 8.787, 20.442], [1.543, 2.82, 16.813], [8.919, 9.443, 16.732], [1.516, 10.043, 13.723], [6.735, 6.148, 18.642]]}, "notes_on_the_results": {"known_limit": "Where our DFT code holds a lanthanide's 4f shell in the core, it uses pslibrary's PAW files with an added f projector. That projector was set by agreement with VASP, so a repeat in VASP isn't wholly independent. "}, "run_times": ["melt and quench of 2 cells with the learned potential PET-MAD, 64 runs (166 atoms): 2,256 to 5,454 s each on 4 vCPUs (AMD EPYC, Intel Xeon).", "r²SCAN relaxation in our DFT code, 128 runs (166 atoms): 138 to 1,035 s each on 16 vCPUs (AMD EPYC, Intel Xeon).", "HSE06 single point in our DFT code, 4 runs (166 atoms): 427 to 1,024 s each on 16 vCPUs (AMD EPYC, Intel Xeon)."]}